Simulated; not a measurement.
{"formula": "CsPF6", "space_group": "R-3", "property": "band gap", "method": {"name": "HSE06, without phonons or spin–orbit coupling, but for the values that name the coupling", "program": "dft"}, "notes": ["Coordinates of k are in the reciprocal axes of the conventional cell."], "structure": {"cell": {"a": 7.555, "c": 7.81}, "sites": [["Cs", "3a", 0, 0, 0], ["P", "3b", 0, 0, 0.5], ["F", "18f", 0.0495, 0.194, 0.62]], "relaxed_in": "r²SCAN", "starting_structure": "a calculated one from the Alexandria database"}, "values": {"band_gap_eV": 9.99, "gap_type": "indirect, but nearly direct", "valence_top_at": "zone-boundary point k = (0.5, 0, 0.5)", "conduction_bottom_at": "Γ", "least_direct_gap_eV": 10.01, "least_direct_gap_at": "Γ", "band_gap_with_spin_orbit_eV": 9.99}, "ground_state": {"method": "r²SCAN", "program": "dft", "energy_above_hull_meV_per_atom": 0, "band_gap_eV": 8.58, "magnetic_order": "none"}, "notes_on_the_results": {"notes": ["Spin–orbit coupling doesn't change the gap in r²SCAN on this structure, and so is taken not to change HSE06's."], "on_the_method": {"known_error": "In our tests on 19 halides to which it gave over 6 eV, HSE06 was 2 eV narrower than the measured gap on average."}}, "run_times": {"this_property": ["HSE06 single point with band energies (8 atoms, 54 k-points, bands at 3 k-points): 16 s on 16 vCPUs (Intel Xeon).", "r²SCAN+SOC single point with band energies (8 atoms, 81 k-points, with a search for the band edges over many further k-points): 8 s on 16 vCPUs (Intel Xeon).", "Together these used 6.4 vCPU-minutes.", "Of these, the runs added for a study of the band edges with spin–orbit coupling (methods run: r²SCAN+SOC) used 2.1 vCPU-minutes.", "A calculation may also rest on runs that weren't added for it."]}}